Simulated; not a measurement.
{"formula": "Cu2CoSnS4", "space_group": "I-42m", "property": "relaxed structure and ground state", "method": {"name": "PBE0", "program": "dft", "in_general": "The crystal is relaxed with density functional theory in a plane-wave PAW code, using PBE0, a hybrid functional with a quarter of exact exchange, with spin. DFT starts from a learned potential's guess (PET-MAD or PET-OMat) where that lies near the starting structure, and from the starting structure too where the guess goes far. A few collinear magnetic orders are tried wherever a moment survives, and the relaxation keeps the starting symmetry unless such an order lowers it. All this is at 0 K, for perfectly ordered crystals, without zero-point energy, spin–orbit coupling, a Hubbard U or long-range dispersion forces. Here r²SCAN relaxes each crystal first and searches its magnetic orders. PBE0 then relaxes it again on a coarser k-mesh, and its energy is corrected to the usual mesh by the change that r²SCAN shows between the two. In HSE06, where we tested it, that leaves an error of about 2 meV per atom in an insulator, and up to 20 in a metal. Where both functionals give a crystal no moments and a gap of over 0.15 eV, and r²SCAN shows that the coarser mesh displaces its structure, that is corrected in the same way.", "caveats": ["The hcp Co that was compared keeps the crystal's symmetry. In our tests in HSE06, a state of its d orbitals with lower symmetry lay up to 0.11 eV per atom below that, though still above fcc Co."]}, "notes": ["The hcp Co that was compared keeps the crystal's symmetry. In our tests in HSE06, a state of its d orbitals with lower symmetry lay up to 0.11 eV per atom below that, though still above fcc Co."], "structure": {"cell": {"a": 5.415, "c": 10.875}, "sites": [["Cu", "4d", 0, 0.5, 0.25], ["Co", "2a", 0, 0, 0], ["Sn", "2b", 0, 0, 0.5], ["S", "8i", 0.2429, 0.2429, 0.1294]], "relaxed_in": "PBE0", "starting_structure": "a measured one from the Crystallography Open Database", "before_relaxation": {"space_group": "I-42m", "cell": {"a": 5.396, "c": 10.789}, "sites": [["Cu", "4d", 0, 0.5, 0.25], ["Co", "2a", 0, 0, 0], ["Sn", "2b", 0, 0, 0.5], ["S", "8i", 0.2421, 0.2421, 0.1332]]}}, "values": {"volume_Å3_per_atom": 19.93, "density_g_per_cm3": 4.51, "formation_energy_eV_per_atom": -0.579, "band_gap_eV": 2.39, "least_direct_gap_eV": 2.39, "magnetic_order": "antiferromagnetic", "net_spin_moment_μB_per_formula_unit": 0.0, "largest_atomic_spin_moment_μB": 2.51}, "measured": ["Measured at an unlisted temperature: a = 5.396 Å and c = 10.789 Å (Gulay et al., Journal of Alloys and Compounds 377, 306, 2004; COD 1533607). The relaxed volume is 1.5% larger. In the measured cell, the relaxed fractional coordinates put every atom within 0.05 Å of its measured place."], "notes_on_the_results": {"notes": ["Relaxed Cu₂CoSnS₄: space group I-42m, 8 atoms in the primitive cell, 19.93 Å³ per atom, 4.51 g/cm³", "Neighbours: Cu has 4 S at 2.32 Å [CuS₄ tetrahedron]. Co has 4 S at 2.33 Å [CoS₄ tetrahedron]. Sn has 4 S at 2.42 Å [SnS₄ tetrahedron]. S has 2 Cu at 2.32 Å, 1 Co at 2.33 Å and 1 Sn at 2.42 Å. The shortest Cu–Cu distance is 3.83 Å, Co–Sn 3.83 Å, Cu–Co 3.84 Å and Cu–Sn 3.84 Å.", "Formation energy: −0.579 eV per atom, from fcc Cu (space group Fm-3m), ferromagnetic fcc Co (space group Fm-3m; PBE0 puts this form 130 meV per atom lower than hcp Co), grey Sn (space group Fd-3m) and orthorhombic S₈ (space group Fddd).", "Magnetism: antiferromagnetic, with no net moment. Spins are opposed in half of the Co–Co pairs at 5.41 Å and in half at 6.65 Å. The spins form alternating (101) layers, 4.8 Å apart. The moments within atomic spheres, whose radii are about 0.4 of each atom's shortest bond and so grow with it, are Co ±2.51, S ±0.03 μB. r²SCAN searched the magnetic orders from five collinear starts, and its best with opposed spins was then relaxed in PBE0, as were parallel spins. In PBE0 it lies 6.5 meV per Co below them. In r²SCAN itself, the best order with opposed spins lies 27 meV per Co below parallel spins.", "r²SCAN had relaxed the crystal to 19.39 Å³ per atom.", "Band gap (PBE0): 2.39 eV, direct. That is in the zone of the magnetic cell, which is twice as large as the crystal's primitive cell and folds its bands. On this structure r²SCAN's gap is 0.85 eV, and its least direct gap is 0.89 eV."]}, "run_times": {"this_calculation": ["r²SCAN single point, 12 runs: from 4 s (8 atoms, 75 k-points, light settings) to 27 s (16 atoms, 32 k-points, spin-polarised) on 4 vCPUs, summing to 2.9 min.", "r²SCAN single point, 3 runs (16 atoms, spin-polarised): from 15 s (128 k-points) to 45 s (120 k-points) on 16 vCPUs, summing to 82 s.", "r²SCAN relaxation (8 atoms, 147 k-points, spin-polarised, 5 steps): 21 s on 4 vCPUs (AMD EPYC).", "PBE0 single point, 3 runs (spin-polarised): from 37 s (16 atoms, 24 k-points) to 91 s (16 atoms, 32 k-points) on 16 vCPUs, summing to 2.9 min.", "PBEsol+U single point, 4 runs (spin-polarised): from 5 s (8 atoms, 16 k-points) to 10 s (16 atoms, 15 k-points) on 4 vCPUs (AMD EPYC), summing to 28 s.", "PBEsol+U search for the lowest filling of the orbitals, 2 runs (spin-polarised, light settings): 6 s (8 atoms, 16 k-points) and 39 s (16 atoms, 15 k-points) on 4 vCPUs (AMD EPYC).", "PBE0 single point, 2 runs (spin-polarised): 58 s (8 atoms, 4×4×4 k-mesh) and 4.6 min (16 atoms, 32 k-points) on 16 vCPUs (AMD EPYC).", "PBE0 relaxation, 2 runs (spin-polarised, 5 steps): 88 s (8 atoms, 4×4×4 k-mesh) and 3.4 min (16 atoms, 32 k-points) on 16 vCPUs (AMD EPYC).", "r²SCAN single point with band energies, 3 runs (16 atoms, 120 k-points, spin-polarised): from 22 s (bands at 15 k-points) to 79 s (bands at 143 k-points) on 16 vCPUs, summing to 2.5 min.", "PBE0 single point with band energies (16 atoms, 24 k-points, bands at 8 k-points, spin-polarised): 2.2 min on 16 vCPUs (Intel Xeon).", "Together these used 5.4 vCPU-hours."]}}